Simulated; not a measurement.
{"formula": "CaPdIn", "space_group": "Pnma", "property": "dilute substitutional solute", "of": {"solute": "Cu"}, "method": {"name": "r²SCAN supercell, relaxed in a fixed cell and corrected for its strain", "program": "dft", "known_error": "In pure non-magnetic metals, plain r²SCAN missed 22 measured heats of solution by 0.13 eV on average and up to 0.5, 32 changes of volume by 0.6 Å³ and up to 3.8, with transition metals' the worst, and 18 bindings with a vacancy by 0.07 eV and up to 0.2, and all three heats at saturation were 0.3 to 0.7 eV too high; no compound was checked."}, "notes": ["One atom of Cu took the place of one of Pd or In or Ca in a supercell of 48 atoms that repeats every 11.2 Å, and the atoms were relaxed in the fixed cell. Each of three unlike sites was calculated."], "structure": {"cell": {"a": 7.318, "b": 4.395, "c": 8.444}, "sites": [["Ca", "4c", 0.0323, 0.25, 0.1786], ["Pd", "4c", 0.2697, 0.25, 0.8736], ["In", "4c", 0.1469, 0.25, 0.5623]], "relaxed_in": "r²SCAN", "starting_structure": "a calculated one from the Materials Project"}, "values": {"replaces": "Pd", "heat_of_solution_from_its_element_eV": 0.08, "chemical_potential_of_the_replaced_atom_for_that_heat_from_its_element_eV": -1.14, "heat_of_solution_at_saturation_eV": 0.1, "change_of_volume_Å3_per_solute_atom": -1.6}, "ground_state": {"method": "r²SCAN", "program": "dft", "energy_above_hull_meV_per_atom": 0, "magnetic_order": "none"}, "notes_on_the_results": {"notes": ["Its heat of solution on Pd is 0.08 eV, counted from fcc Cu (space group Fm-3m). That is for the growth of the host that favours the solute most, with a chemical potential, counted from the element at 0 K, of −1.14 eV for Pd, in equilibrium with solid CaIn from the Materials Project. The heat would be 0.55 eV on In and 1.49 eV on Ca, in the growth that favours each. So those differences needn't be site preferences. The Cu prefers the site of Pd to that of In by 0.48 eV where the host is grown poorest in Pd or In, and the site of Pd to that of In by 0.29 eV where it is poorest in Ca. At saturation the heat on Pd is 0.10 eV, with chemical potentials, counted from the elements at 0 K, of −0.03 eV for Cu and −1.14 eV for Pd, in equilibrium with solid CaCu₅ from the Materials Project, solid CaIn₂ from the Materials Project and solid CaIn from the Materials Project. The higher the heat at saturation, the less dissolves.", "With the Cu on Pd, relaxing moves the nearest atoms: 4 In by 0.04 Å inwards on average; 5 Ca by 0.02 Å outwards. The Cu ends 0.06 Å off the site, and as nearest neighbours has 4 In at 2.74 Å and 5 Ca at 3.10 to 3.20 Å. By the cell's stress and the host's bulk modulus, each atom of Cu would shrink the crystal by 1.6 Å³, or 7% of a mean atom's volume. The Cu has next to no moment.", "On In the Cu would change the volume by −9.9 Å³, and has 4 Pd at 2.69 to 2.74 Å and 2 In at 3.17 Å. On Ca it would change the volume by −11.3 Å³, ends 0.74 Å off the site, and has 4 Pd at 2.73 to 3.17 Å, 3 In at 2.87 to 3.13 Å and 1 Ca at 3.15 Å.", "No site between the atoms was calculated. Each cell was relaxed again after the Cu had been pushed 0.3 Å off its place, so that no symmetry could hold it. That gained no more than 0.02 eV. A lower form may still have been missed. Zero-point motion and the entropy of vibrations are left out."]}, "run_times": {"this_property": ["Choice of a supercell: 2 s on 16 vCPUs (AMD EPYC).", "r²SCAN single point, 9 runs: from 18 s (12 atoms, 512 k-points) to 3.0 min (48 atoms, 128 k-points) on 16 vCPUs (AMD EPYC), summing to 12 min.", "r²SCAN relaxation in a fixed cell, 9 runs (48 atoms, 16 k-points): from 37 s (3 steps) to 82 s (6 steps) on 16 vCPUs (AMD EPYC), summing to 8.2 min.", "Together these used 5.4 vCPU-hours.", "Its runs, timed or not, include those on the perfect crystal, but not any shared ones behind its elements' energies and its competing phases."]}}